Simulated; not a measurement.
{"material": "amorphous W₅₇B₃₁Nb₁₂", "nominal_atomic_percent": {"B": 31.0, "Nb": 12.0, "W": 57.0}, "how_its_cells_were_made": "The learned potential PET-MAD-S 1.6 cooled 6 melts of about 100 atoms (starting temperature 4500 K) at 120 K/ps, with its pressure corrected to DFT's, to 45% of their starting temperature, and then to 300 K in a few ps. VASP, in r²SCAN at one k-point, without spin, then relaxed each glass's atoms and volume at 0 K. So fast a quench leaves more disorder than a real glass has, and the composition may really crystallise or unmix.", "cell": "Number 2 of 6. One cell's values scatter about the glass's.", "atoms_in_the_cell": {"B": 32, "Nb": 12, "W": 58}, "structure": {"method": "A learned potential's quench, relaxed in r²SCAN by VASP.", "cubic_cell_side_angstrom": 11.062, "positions_angstrom": {"B": [[10.23, 2.98, 1.58], [0.97, 10.26, 0.01], [7.57, 9.64, 7.74], [4.27, 9.33, 8.99], [6.11, 6.1, 3.19], [2.45, 8.99, 3.03], [3.54, 2.98, 4.99], [3.96, 5.34, 7.57], [4.08, 0.66, 3.66], [6.0, 6.82, 10.68], [2.42, 6.24, 0.59], [7.98, 10.06, 1.57], [7.83, 2.69, 5.21], [1.37, 1.71, 7.42], [0.97, 6.76, 10.7], [10.87, 0.35, 5.25], [2.6, 2.28, 0.82], [6.05, 3.33, 2.18], [5.3, 9.49, 10.51], [8.79, 8.45, 1.13], [4.23, 7.59, 5.27], [8.27, 3.69, 6.65], [9.27, 3.86, 8.21], [8.17, 4.46, 9.77], [7.72, 1.13, 10.18], [0.88, 5.71, 5.06], [6.82, 1.72, 2.14], [9.45, 3.42, 4.99], [10.68, 9.69, 8.32], [7.45, 9.86, 5.28], [5.32, 1.88, 7.82], [5.23, 6.01, 4.62]], "Nb": [[0.89, 4.3, 0.51], [5.53, 5.01, 9.38], [1.75, 5.76, 2.83], [10.5, 4.73, 3.36], [5.72, 3.77, 6.42], [1.64, 8.65, 9.18], [3.25, 3.14, 7.37], [8.73, 9.05, 3.48], [4.01, 7.08, 2.65], [1.13, 9.61, 6.59], [10.0, 1.93, 6.78], [3.24, 10.83, 10.68]], "W": [[6.22, 5.39, 1.19], [8.04, 7.68, 5.99], [8.23, 6.58, 2.69], [6.21, 0.15, 0.58], [2.03, 1.07, 5.2], [9.76, 2.6, 10.11], [7.48, 5.08, 4.89], [0.52, 1.39, 0.62], [1.11, 3.56, 5.52], [8.71, 0.7, 4.3], [0.46, 9.81, 3.91], [4.61, 0.94, 5.94], [3.59, 9.77, 4.71], [1.11, 6.44, 7.19], [8.16, 6.83, 10.53], [7.16, 0.73, 6.48], [10.92, 1.79, 3.43], [10.38, 5.67, 9.56], [3.5, 7.64, 7.6], [2.18, 2.47, 9.68], [5.66, 6.53, 6.67], [9.79, 7.75, 7.93], [6.3, 8.01, 8.84], [5.55, 9.38, 6.56], [0.59, 0.39, 9.12], [9.5, 9.99, 6.27], [1.76, 8.45, 1.08], [10.54, 6.93, 1.39], [2.45, 5.52, 9.4], [4.55, 1.7, 1.75], [2.15, 0.21, 2.35], [8.3, 3.22, 2.92], [8.81, 1.16, 1.18], [10.05, 5.13, 6.45], [4.29, 9.75, 1.95], [6.9, 3.02, 0.16], [5.92, 10.99, 8.83], [5.93, 2.23, 4.16], [4.65, 2.15, 9.98], [6.15, 8.11, 4.2], [3.16, 0.16, 7.91], [4.01, 7.61, 10.67], [8.97, 0.12, 8.64], [7.37, 2.62, 8.52], [10.45, 7.44, 4.98], [7.86, 9.65, 10.33], [4.52, 4.37, 3.3], [2.18, 3.0, 2.96], [3.2, 5.36, 5.43], [10.38, 8.72, 10.4], [2.0, 7.68, 4.81], [10.38, 10.19, 1.59], [6.35, 10.72, 3.34], [9.05, 4.66, 0.79], [0.51, 3.74, 8.26], [6.45, 8.32, 1.31], [3.72, 4.37, 0.62], [7.8, 5.61, 7.9]]}}, "density": {"method": "The volume that VASP's r²SCAN gave after the learned potential's quench.", "known_error": "Against 31 measured amorphous metals it was 3% high on average, and its root-mean-square error in a change was 9%.", "g_per_cm3": 14.9}, "resistivity": {"method": "Calculated by the Kubo–Greenwood formula, in r²SCAN without spin, by our plane-wave PAW DFT code, at 500 eV on a shifted 3×3×3 mesh. The formula's delta function is broadened to a half-width of 0.1 eV at 1/e of its height. The conductivity is averaged over the axes. The structure is VASP's relaxed one, with no thermal motion, so the temperature enters only by the Fermi function. Spin–orbit coupling, localisation beyond the cell, and a real sample's impurities, voids and surfaces are left out.", "known_error": "It narrowly missed our bar on 93 measured amorphous metals with under 40% of Mn, Fe and Co. It was about 10% low on average, and the root-mean-square error of the logarithm was 26% (32% among films), against 53% for one constant. By a split made afterwards, the 71 that are based on transition metals give 21% against 28%, with 83% of clearly different pairs in the right order, where our bar is 85%. All ten that measure over 300 µΩ cm came out at 0.4 to 0.7 of that. Only one of the 93 held nitrogen, and none was a boride or phosphide of an early transition metal.", "at_300_k_microohm_cm": 165.0, "at_other_broadenings_microohm_cm": {"0.05 eV": 177.0, "0.2 eV": 159.0, "0.4 eV": 155.0}, "notes_on_the_results": {"cautions": ["Among the checked alloys that were calculated at 100 to 200 µΩ cm, one constant did as well as this method (22%), so a small difference from another such alloy may not be real."]}}, "density_of_states": {"method": "Our sums over the same levels, in r²SCAN without spin, by our plane-wave PAW DFT code, each broadened by exp(−x²/s²) with s = 0.15 eV, and counting both spins.", "known_error": "It wasn't checked against measurements. A measured Sommerfeld coefficient is larger than the bare one, by the electrons' coupling to vibrations and spins.", "at_the_fermi_level_per_ev_and_atom": 0.44}, "run_times": ["r²SCAN ground state and Kubo–Greenwood sums in our DFT code (102 atoms): 158 s on 16 vCPUs (AMD EPYC)."]}